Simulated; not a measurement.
{"formula": "CsPtAtO6", "space_group": "P312", "property": "refractive index and optical absorption", "method": {"name": "r²SCAN with spin–orbit coupling, by independent particles, with the shift that would give HSE06's gap without the coupling, and without excitons, local fields or phonons", "program": "dft", "known_error": "In our tests it missed 15 measured gaps of compounds of Tl, Pb or Bi by 0.4 eV on average, mostly too low, and eight refractive indices were 4% too high."}, "notes": ["Each transition is smeared by 0.1 eV, which limits how well an onset is placed.", "The onsets share the error of HSE06's gap. We have no test on such crystals, and in our tests on nine compounds of Pd, Pt or Ir without moments, none an oxide, fluoride or chloride, HSE06 missed the measured gap by 0.3 eV on average, either way.", "The remaining notes are on the crystal's structure and ground state.", "Nearly all the compounds of At from which the hull is built are copies of like elements' compounds, so a missing competing phase is likelier than usual.", "Spin–orbit coupling, left out unless a result names it, is strong in At. In our r²SCAN tests it raised four astatides' formation energies by 0.2 eV per At atom, lowered KAtF₄'s by as much, and narrowed the astatides' gaps by up to 0.9 eV.", "In our tests on compounds of Rh, Ir, Pd, Pt or Au with oxygen or a halogen, the gap in r²SCAN was typically 30 to 50% narrower than HSE06's, which may itself be too wide.", "With spin–orbit coupling a gap in r²SCAN is usually too narrow, so it needn't be nearer the real one than the gap without."], "structure": {"cell": {"a": 5.346, "c": 6.842}, "sites": [["Cs", "1a", 0, 0, 0], ["Pt", "1d", "1/3", "2/3", 0.5], ["At", "1f", "2/3", "1/3", 0.5], ["O", "6l", 0.0095, 0.3726, 0.661]], "relaxed_in": "r²SCAN", "starting_structure": "a guess, made by putting other elements into another crystal's structure, with its cell estimated from like compounds, by learned potentials and a fit to DFT's volumes"}, "values": {"refractive_index_at_long_wavelengths": 2.26, "electronic_permittivity": 5.17, "refractive_index_at_589_nm": 3.16, "refractive_index_at_589_nm_by_polarisation": {"across c": 3.72, "along c": 2.04}, "birefringence_at_long_wavelengths": 0.482, "birefringence_at_589_nm": 1.677, "abbe_number": null, "onset_of_direct_absorption_at_1_per_μm_eV": 2.08, "onset_above_band_gap_eV": 0.11, "onset_of_direct_absorption_at_10_per_μm_eV": 2.14, "direct_absorption_at_589_nm_per_μm": 7.2, "efficiency_of_an_ideal_solar_cell_0.5_μm_thick_by_direct_absorption_percent": 19.7}, "ground_state": {"method": "r²SCAN", "program": "dft", "energy_above_hull_meV_per_atom": 73, "magnetic_order": "none"}, "notes_on_the_results": {"notes": ["Every transition is moved up by 0.99 eV, which without the coupling would make the least direct gap 2.29 eV, as in HSE06. The coupling narrows r²SCAN's least direct gap by 0.21 eV, to 1.09 eV, which the shift makes 2.08 eV. It narrows r²SCAN's band gap by 0.15 eV, and the same change turns the 2.12 eV in HSE06 into 1.97 eV.", "The absorption at 589 nm is rough: near that height above the edge, a sum on this k-mesh without the coupling is up to 30% off the converged absorption.", "Some polarisation reaches 1 per μm at 2.08 eV, and at 2.30 eV all of them do, a spread of 0.22 eV. By axis, it is first reached at 2.08 eV across c and 2.30 eV along c.", "Up to 9 eV, the mean ε₂, smoothed by 0.1 eV, has 6 peaks, of which the lowest in energy and the most prominent are 6.8 at 2.3 eV, 4.3 at 5.4 eV, 5.6 at 6.8 eV and 3.1 at 9.0 eV.", "Light of 589 nm lies above the direct gap, so the index there is the real part of a complex one, which we haven't tested and which can change fast with the wavelength. The mean index doesn't rise from 656 nm to 486, where it is 2.70 and 2.14, so it has no Abbe number.", "The mean indices, the absorption, its onsets and the efficiency are from n and k averaged over the three principal polarisations, whose permittivities are the eigenvalues of the complex tensor. The electronic permittivity is the mean of those eigenvalues in the static limit, and so needn't be the mean index squared. At 589 nm the three polarisations have indices of 2.04, 3.72 and 3.72, and coefficients 4πk/λ of 0.21, 11 and 11 per μm. Where the polarisations differ much, a real film or powder can be far from their mean, depending on its grains' size and orientation.", "Sunlight (AM1.5G) offers 15.3 mA/cm² above the band gap of 1.97 eV, of which a film 500 nm thick on a mirror, with no reflection at its front, absorbs 12.9 by direct transitions. With only the radiative loss of a perfect absorber with that gap, a film's efficiency would be 19.7%.", "Without the coupling, by the same functional and shift, absorption would reach 1 per μm at 2.29 eV, which is 0.17 eV above its band gap of 2.12 eV; the index at 589 nm would be 2.94; a film's efficiency would be 15.1%."]}, "run_times": {"this_property": ["r²SCAN single point (9 atoms, 81 k-points): 6 s on 4 vCPUs (Intel Xeon).", "HSE06 single point with band energies (9 atoms, 81 k-points, bands at 5 k-points): 58 s on 16 vCPUs (Intel Xeon).", "r²SCAN+SOC single point with band energies (9 atoms, 81 k-points, with a search for the band edges over many further k-points): 93 s on 16 vCPUs (Intel Xeon).", "r²SCAN+SOC single point with independent-particle optics (9 atoms, 180 k-points, 11,520-point k-mesh for the optics, 78 empty bands): 30 min on 32 vCPUs (Intel Xeon).", "r²SCAN single point with independent-particle optics (9 atoms, 180 k-points, 11,520-point k-mesh for the optics, 39 empty bands): 6.9 min on 16 vCPUs (Intel Xeon).", "r²SCAN single point with independent-particle optics (9 atoms, 108 k-points, 39 empty bands, k·p interpolation between the k-points): 9.9 min on 4 vCPUs (Intel Xeon).", "Together these used 19 vCPU-hours."]}}